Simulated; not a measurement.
{"material": "amorphous La₂Si₂O₇", "defect": "Zn in place of La", "method": "These results are calculated by density functional theory, in the hybrid HSE06 unless a key names another functional. The film is modelled by 6 periodic cells, with no surface, which were chosen from 8 for a low energy, a wide gap and few dangling bonds. First the learned potential PET-MAD-S 1.6 quenched them from the melt at about 70 K/ps, with springs to keep hot anions from pairing. r²SCAN then aged each by keeping whichever of over 100 local disturbances lowered it, and r²SCAN+rVV10 relaxed it to zero stress. Plain r²SCAN then relaxed its atoms once more. Each site is a random La atom of a cell. The film only relaxes about the defect, and isn't melted or annealed with it, so an impurity that was there during growth may be bonded otherwise. Our plane-wave PAW DFT code relaxed each charge at fixed volume and spin, first in r²SCAN (500 eV) from distorted starts and from the neighbouring charges' structures, and then in HSE06 (450 eV) from the best of those, at Γ. Spin–orbit coupling and zero-point motion are left out. Charged cells have Kumagai and Oba's correction, and vertical levels that of Gake et al., both in our own code, with the film's dielectric constants from perturbation theory in r²SCAN, at Γ in one to three of its cells.", "known_error": "In our tests, mostly on vacancies, H and main-group guests in oxides and nitrides, a site's thermodynamic level in HSE06 moved by 0.05 eV in VASP at the same structures (root mean square), by 0.2 in a cell four times as large, and by 0.2 with 60% more starts, which moved a mean of six sites by 0.1. Most hardly moved, and a few by 1 eV or more. Those starts moved HSE06's vertical levels by 0.4 eV, and formation energies in both HSE06 and r²SCAN by 0.2, apart from two sites in Si₃N₄. Where we compared them, HSE06's gaps of such cells lay from about 1.5 eV under measured ones (SiO₂ and AlN) to about 1 over (Nb₂O₅), so whether a level near an edge is in a real film's gap isn't settled.", "check_against_measurements": "In HSE06, eleven vertical levels in amorphous oxides were 0.9 eV from measured absorption, photoemission and detrapping energies (root mean square), which misses our bar of 0.6, though an absorption also has the attraction that these leave out. The error in a change was 1.2 eV, against 2.1 for predicting none. HSE06's thermodynamic levels in two silicate glasses failed against redox potentials in melts: under 80% of pairs were in order, and changes were worse than predicting none. A melt compensates each charge and these cells don't, and the errors follow the defect's charge, by about 1 eV for each unit.", "definitions": "A level is the Fermi level at which two relaxed charges are equal in energy, whatever barrier lies between them. A vertical level keeps the atoms of its first charge, and has no attraction between electron and hole. Each method's edges are its own highest filled and lowest empty levels of the same cell with nothing added. They can be tail states, and they and the film's own traps can lie on the miscoordinated atoms that a fast quench leaves. U is the level at which a charge gains an electron less that at which it loses one. It is given only at sites where every carrier is on or beside the defect, and the spin on the Zn changes in both steps with no bond between anions made or broken, so its mean needn't be the difference of the mean levels. A carrier counts as spread if under about half of it lies in a sphere of 15 atoms' volume. So small a cell can't hold a shallow, hydrogen-like state. A state with no unpaired electron is spin-restricted. Each method has its own state of each charge, which is the lowest that it found, except that one with a spread carrier has to be 0.7 eV lower to count, and one with a carrier trapped elsewhere 0.5 eV. Charges that weren't tried can be lower, as the film itself can trap further carriers. A bond is any contact within 0.45 Å of the covalent radii's sum that no third atom bridges at over 80°. Formation energies have the Fermi level at the method's own valence edge, and exchange atoms with hcp Zn and double hcp La. They leave out what the glass itself gained, where undoing the defect shows a gain. If the Zn held all the change, its formal valence would be the charge plus 3. An atom's spin or share is that in its Voronoi cell.", "charges_tried": ["0", "−1"], "site": "1 of 6", "place_angstrom": [0.8, 5.25, 5.15], "bonds_of_the_La_that_was_there_in_r2scan": "O at 2.34, O at 2.46, O at 2.50, O at 2.52, O at 2.56, O at 2.58, O at 2.71, O at 3.03, O at 3.15 Å", "the_host_cells_atoms_by_number_of_bonds_in_r2scan": {"La": {"6": 1, "7": 9, "8": 8, "9": 2}, "O": {"2": 4, "3": 41, "4": 25}, "Si": {"4": 20}}, "structure_before_relaxing_made_from_the_r2scan_host": {"lattice_angstrom": [[11.653, -0.298, -0.091], [-0.302, 11.568, 0.179], [-0.093, 0.178, 11.72]], "positions_angstrom": {"La1": [3.05, 7.36, 1.51], "La2": [6.47, 0.7, 4.07], "La3": [3.47, 11.09, 6.94], "La4": [6.36, 5.7, 11.92], "La5": [8.95, 8.42, 9.09], "La6": [4.01, 3.7, 6.88], "La7": [3.03, 3.12, 10.58], "La8": [7.84, 4.84, 3.77], "La9": [9.63, 1.43, 6.59], "La10": [5.71, 7.01, 6.27], "La11": [9.17, 8.69, 0.76], "La12": [8.57, 8.97, 4.64], "La13": [1.83, 1.69, 4.44], "La14": [5.5, 8.92, 10.52], "La15": [1.0, 9.19, 10.08], "La16": [8.25, 2.03, 0.75], "La17": [0.55, 9.43, 4.1], "La18": [9.4, 4.16, 9.6], "La19": [11.39, 0.55, 10.9], "O20": [3.84, 5.47, 2.42], "O21": [8.76, 4.33, 6.16], "O22": [4.44, 1.96, 8.68], "O23": [2.73, 4.1, 4.5], "O24": [10.22, 10.45, 3.8], "O25": [8.05, 2.73, 8.0], "O26": [0.82, 5.03, 11.79], "O27": [10.61, 6.12, 10.33], "O28": [3.31, 9.56, 11.32], "O29": [4.71, 10.83, 9.09], "O30": [1.0, 10.98, 5.93], "O31": [3.72, 4.87, 9.14], "O32": [5.69, 11.17, 6.44], "O33": [7.97, -0.02, 8.05], "O34": [0.23, 3.85, 2.39], "O35": [10.78, 2.97, 7.98], "O36": [6.52, 0.99, 10.16], "O37": [7.56, 9.22, 2.39], "O38": [1.23, 7.6, 6.42], "O39": [7.45, 6.61, 2.19], "O40": [8.63, 6.14, 8.18], "O41": [8.06, 11.12, 5.7], "O42": [10.46, 9.49, 10.63], "O43": [6.14, 7.95, 4.11], "O44": [10.28, 7.98, 2.83], "O45": [1.17, 2.32, 9.37], "O46": [5.41, 7.98, 1.34], "O47": [3.39, 6.13, 6.46], "O48": [8.51, 0.49, 2.81], "O49": [10.4, 10.99, 7.6], "O50": [1.55, 3.96, 7.16], "O51": [1.65, 11.4, 3.25], "O52": [1.45, 2.31, 0.5], "O53": [10.66, 6.03, 1.2], "O54": [1.34, 11.13, 11.65], "O55": [3.66, 11.09, 1.59], "O56": [4.09, 11.18, 4.22], "O57": [7.81, 4.11, 11.17], "O58": [0.66, 1.55, 6.87], "O59": [7.17, 2.53, 5.49], "O60": [6.12, 1.41, 1.72], "O61": [10.69, 6.03, 6.61], "O62": [3.95, 0.71, 10.83], "O63": [10.16, -0.5, 1.01], "O64": [0.85, 6.93, 3.27], "O65": [4.82, 3.41, 0.33], "O66": [7.3, 9.07, 7.2], "O67": [8.18, 6.73, 5.61], "O68": [11.04, 1.25, 2.76], "O69": [9.22, 3.16, 2.77], "O70": [10.53, 2.89, 11.73], "O71": [5.28, 4.91, 4.62], "O72": [1.35, 10.97, 8.48], "O73": [6.67, 3.88, 2.0], "O74": [4.08, 6.75, 11.0], "O75": [11.21, 8.07, 8.29], "O76": [10.62, 8.46, 5.73], "O77": [5.19, 7.18, 8.74], "O78": [3.65, 8.7, 6.68], "O79": [7.6, 7.63, 10.94], "O80": [2.58, 7.3, 8.74], "O81": [3.49, 1.66, 5.88], "O82": [9.09, 1.1, 10.24], "O83": [4.41, 2.93, 3.01], "O84": [7.55, 10.25, 10.46], "O85": [6.26, 4.59, 7.09], "O86": [11.2, 2.86, 4.73], "O87": [2.76, 9.1, 3.09], "O88": [10.27, 5.47, 3.82], "O89": [0.98, 7.61, 11.83], "Si90": [9.04, 5.86, 6.67], "Si91": [5.41, 2.85, 1.72], "Si92": [0.38, 3.47, 0.78], "Si93": [0.31, 11.45, 7.35], "Si94": [5.01, 0.74, 9.56], "Si95": [6.53, 7.95, 2.53], "Si96": [10.01, -0.03, 2.56], "Si97": [7.11, 10.66, 6.96], "Si98": [7.39, 3.51, 6.77], "Si99": [7.89, 0.19, 9.69], "Si100": [11.33, 7.54, 6.81], "Si101": [3.9, 6.44, 9.42], "Si102": [0.68, 2.85, 7.93], "Si103": [2.75, 7.46, 7.09], "Si104": [-0.1, 6.41, 11.7], "Si105": [10.93, 6.48, 2.76], "Si106": [3.11, 10.69, 3.06], "Si107": [4.08, 4.46, 3.64], "Si108": [2.93, 11.05, 11.85], "Si109": [10.71, 2.8, 3.18], "Zn110": [0.8, 5.25, 5.15]}}, "gap_in_hse06_ev": 6.17, "gap_in_r2scan_ev": 4.92, "levels": [{"charges": "0/−1", "above_valence_edge_in_hse06_ev": 1.14, "below_conduction_edge_in_hse06_ev": 5.02, "above_valence_edge_in_r2scan_ev": 0.58, "notes_on_hse06": ["Here a carrier lies mainly on the film's atoms beyond the defect's first neighbours at charge 0, in a trap that the film has anyway or that the defect made."]}], "states_in_hse06": [{"charge": "0", "unpaired_electrons": 1, "carriers": "some trapped elsewhere in the film", "lowest_of_the_charges_tried_at_fermi_levels": "below 1.14 eV", "formation_energy_in_r2scan_ev": 8.02, "bonds_of_the_added_Zn": "O at 1.97, O at 1.98, O at 2.04, O at 2.23 Å", "atoms_with_most_spin": [{"atom": "O81", "spin": 0.9, "from_the_added_atom_angstrom": 4.2, "bonds": "La at 2.48, La at 2.50, La at 2.50 Å"}], "other_minima": [{"uncorrected_energy_over_this_in_hse06_ev": 0.32, "unpaired_electrons": 1}, {"uncorrected_energy_over_this_in_hse06_ev": 0.48, "unpaired_electrons": 1}], "unpaired_electrons_tried_in_either_method": [1], "starts": {"HSE06": 3, "r²SCAN": 16}, "largest_force_ev_per_angstrom": 0.024, "relaxed_positions_of_atoms_that_moved_over_0.15_angstrom": {"La2": [6.56, 0.45, 4.13], "La3": [3.52, 10.9, 6.82], "La5": [9.1, 7.88, 9.31], "La8": [7.47, 4.84, 3.89], "La9": [9.86, 1.47, 6.13], "La10": [5.88, 7.08, 6.5], "La11": [9.0, 9.14, 0.86], "La12": [8.67, 8.79, 4.7], "La13": [1.63, 1.9, 4.18], "La14": [5.49, 9.02, 10.7], "La16": [8.32, 2.14, 1.03], "La17": [0.54, 9.5, 3.91], "La18": [9.28, 3.8, 9.57], "O20": [3.66, 5.59, 2.55], "O21": [8.76, 4.12, 6.02], "O22": [4.28, 1.91, 8.5], "O23": [2.6, 4.21, 4.7], "O24": [10.06, 10.19, 3.44], "O25": [8.09, 2.49, 7.86], "O27": [10.55, 5.94, 10.17], "O30": [1.12, 11.01, 5.76], "O31": [3.96, 4.89, 9.26], "O32": [5.81, 10.79, 6.49], "O33": [7.97, -0.35, 8.3], "O35": [10.82, 2.8, 7.86], "O36": [6.39, 1.11, 9.96], "O37": [7.43, 9.23, 2.62], "O38": [1.32, 7.02, 6.46], "O39": [7.26, 6.57, 2.3], "O40": [8.62, 5.8, 8.14], "O41": [8.19, 11.01, 5.82], "O42": [10.37, 9.37, 10.68], "O43": [6.13, 7.85, 4.29], "O44": [10.05, 7.85, 2.67], "O46": [5.31, 8.08, 1.5], "O47": [3.75, 6.07, 6.71], "O48": [8.54, 0.6, 2.98], "O49": [10.56, 11.2, 7.33], "O50": [1.66, 4.04, 7.47], "O51": [1.61, 11.56, 3.12], "O53": [10.73, 5.93, 1.01], "O55": [3.61, 11.26, 1.51], "O58": [1.02, 1.64, 6.78], "O59": [7.04, 2.39, 5.4], "O60": [6.09, 1.45, 1.95], "O61": [10.69, 5.82, 6.55], "O62": [3.85, 0.77, 10.72], "O63": [10.31, 0.18, 1.21], "O64": [0.86, 7.32, 2.82], "O66": [7.57, 8.87, 7.25], "O67": [8.25, 6.56, 5.62], "O68": [10.99, 1.04, 3.84], "O69": [9.25, 3.32, 3.01], "O71": [5.18, 4.79, 4.62], "O72": [1.45, 10.92, 8.31], "O73": [6.52, 3.9, 2.04], "O75": [11.3, 7.93, 8.14], "O76": [10.89, 8.23, 5.55], "O77": [5.31, 7.29, 8.88], "O78": [3.49, 8.61, 6.65], "O79": [7.62, 7.76, 11.12], "O81": [3.61, 1.61, 5.68], "O82": [8.97, 1.22, 10.32], "O83": [4.12, 3.01, 2.98], "O84": [7.34, 10.55, 11.01], "O85": [6.34, 4.46, 7.03], "O86": [11.42, 3.38, 4.85], "O87": [2.75, 9.27, 3.0], "O88": [10.55, 5.42, 3.56], "O89": [1.0, 7.5, 11.5], "Si90": [9.08, 5.61, 6.63], "Si91": [5.28, 2.83, 1.81], "Si93": [0.48, 11.52, 7.16], "Si94": [4.89, 0.74, 9.43], "Si95": [6.41, 7.94, 2.68], "Si96": [10.09, 0.15, 2.84], "Si97": [7.28, 10.47, 7.08], "Si98": [7.41, 3.31, 6.69], "Si99": [7.78, 0.25, 9.82], "Si100": [11.44, 7.28, 6.7], "Si101": [4.03, 6.48, 9.5], "Si103": [2.8, 7.28, 7.16], "Si104": [-0.09, 6.32, 11.49], "Si105": [10.99, 6.57, 2.49], "Si106": [3.07, 10.85, 2.98], "Si107": [3.88, 4.52, 3.7], "Si109": [10.73, 3.8, 3.43], "Zn110": [1.04, 4.9, 5.82]}}, {"charge": "−1", "unpaired_electrons": 0, "lowest_of_the_charges_tried_at_fermi_levels": "above 1.14 eV", "formation_energy_in_r2scan_ev": 8.6, "correction_included_in_hse06_ev": 0.27, "bonds_of_the_added_Zn": "O at 1.94, O at 1.96, O at 1.97, O at 2.29 Å", "other_minima": [{"uncorrected_energy_over_this_in_hse06_ev": 0.12, "unpaired_electrons": 0}], "unpaired_electrons_tried_in_either_method": [0], "starts": {"HSE06": 2, "r²SCAN": 10}, "largest_force_ev_per_angstrom": 0.034, "relaxed_positions_of_atoms_that_moved_over_0.15_angstrom": {"La1": [3.16, 7.57, 1.53], "La3": [3.47, 11.18, 6.71], "La6": [3.88, 3.75, 7.1], "La11": [9.37, 8.13, 0.83], "La13": [1.8, 2.3, 4.44], "La14": [5.55, 9.01, 10.64], "La17": [0.52, 9.56, 4.38], "La19": [11.18, 0.16, 10.93], "O20": [4.1, 5.65, 2.27], "O23": [2.89, 4.5, 4.4], "O27": [10.54, 6.13, 10.6], "O28": [3.4, 9.68, 11.6], "O29": [4.34, 10.82, 9.0], "O30": [1.05, 10.64, 6.64], "O31": [3.9, 5.01, 9.31], "O33": [7.85, 0.11, 7.96], "O34": [0.19, 3.49, 2.26], "O36": [6.35, 0.69, 10.18], "O37": [7.84, 9.02, 2.4], "O42": [10.47, 9.28, 10.63], "O44": [10.47, 7.91, 3.06], "O45": [1.87, 3.23, 8.58], "O46": [5.5, 8.15, 1.41], "O47": [3.48, 6.15, 6.59], "O48": [8.35, 0.19, 2.56], "O49": [10.21, 11.1, 7.54], "O50": [1.17, 4.01, 6.24], "O51": [1.7, 11.61, 3.87], "O52": [1.2, 2.15, 0.08], "O53": [10.99, 6.06, 1.42], "O54": [1.21, 10.94, 11.82], "O55": [3.3, 11.49, 1.74], "O56": [4.23, 11.12, 4.2], "O57": [7.68, 4.1, 11.07], "O62": [3.75, 0.72, 10.85], "O63": [10.12, -1.14, 0.95], "O64": [0.93, 6.81, 3.71], "O68": [10.68, 1.04, 1.97], "O69": [9.12, 3.01, 2.63], "O70": [10.35, 3.03, 11.56], "O71": [5.48, 5.18, 4.49], "O72": [0.69, 11.44, 9.16], "O74": [4.16, 6.97, 11.03], "O75": [11.26, 7.93, 8.35], "O77": [5.27, 7.33, 8.75], "O81": [3.42, 1.84, 5.88], "O82": [8.93, 0.99, 10.31], "O83": [4.42, 3.11, 3.04], "O84": [7.55, 10.13, 10.15], "O86": [10.93, 2.09, 4.42], "O87": [2.56, 9.32, 3.05], "O88": [10.14, 5.36, 3.81], "O89": [1.16, 7.5, 11.76], "Si92": [0.24, 3.33, 0.6], "Si93": [0.15, 11.55, 7.64], "Si94": [4.82, 0.67, 9.56], "Si96": [9.85, -0.34, 2.33], "Si99": [7.79, 0.12, 9.59], "Si101": [4.01, 6.59, 9.45], "Si102": [0.7, 3.12, 7.51], "Si104": [0.03, 6.35, 11.8], "Si105": [11.06, 6.38, 3.05], "Si106": [3.01, 10.88, 3.21], "Si107": [4.25, 4.71, 3.56], "Si108": [2.79, 11.13, 12.0], "Si109": [10.57, 2.41, 2.9], "Zn110": [1.48, 5.63, 5.15]}}]}